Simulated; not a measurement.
{"formula": "Cs2InF6", "space_group": "P6_3mc", "property": "relaxed structure and formation energy", "method": {"name": "r²SCAN", "program": "dft", "known_error": "On oxides and halides in our tests, it missed measured formation enthalpies by 0.07 eV per atom and volumes by 1% on average. Its competing phases and elements may have used any of our builds. Put on one zero, their energies agreed within 0.13 meV per atom in nine of ten, but about one magnetic run in fifty ended in another state."}, "notes": ["A learned potential took the relaxation's first steps, and DFT finished it. No distortion of lower symmetry was looked for, except any that an order of spins or orbitals brings, so the crystal may be unstable against one.", "The hull is built from a list of measured and predicted phases of these elements, in the same method. Most of those were relaxed by a learned potential and then loosely by DFT, which in a few left the potential's cell as it was.", "The states at the Fermi level are averaged over about 0.1 eV.", "A label such as Cs1 counts that element's sites, in the structure's order.", "The formation energy is relative to bcc Cs, tetragonal In and F₂ molecules.", "Our list of phases has no other structure of this formula, so none was compared.", "r²SCAN can give a metal moments that are too large, or that the real one lacks, and can choose the wrong order."], "caution": "Some of these results are doubtful; see the notes after them.", "values": {"formation_energy_eV_per_atom": -2.565, "energy_above_hull_meV_per_atom": 93, "cohesive_energy_eV_per_atom": 3.57, "band_gap_eV": 0.0, "states_at_fermi_level_per_eV_per_atom": 1.12, "unenhanced_sommerfeld_coefficient_mJ_per_K2_per_mol_of_atoms": 2.63, "density_g_per_cm3": 4.53, "volume_Å3_per_atom": 20.14, "magnetic_order": "ferromagnetic", "kind_of_order_is_decided_in_this_method": false, "net_moment_μB_per_formula_unit": 1.0, "dimensions_of_bonding": 3, "is_polar": true, "nearest_neighbours_Å": {"In–F": 2.04, "Cs–F": 3.1}, "neighbours": {"Cs1": "12 F (3 at 3.10, 6 at 3.23 and 3 at 3.33 Å) [CsF₁₂ cuboctahedron]", "Cs2": "12 F (3 at 3.14, 3 at 3.19 and 6 at 3.20 Å) [CsF₁₂ anticuboctahedron]", "In": "6 F (3 at 2.04 and 3 at 2.06 Å) [InF₆ octahedron, angles 88 to 96°]", "F1": "1 In at 2.04 Å and 4 Cs (1 at 3.10, 2 at 3.20 and 1 at 3.33 Å)", "F2": "1 In at 2.06 Å and 4 Cs (1 at 3.14, 1 at 3.19 and 2 at 3.23 Å)"}, "shortest_distances_of_other_pairs_Å": {"Cs–In": 3.87}, "lowest_mixture_of_other_formulas": [{"formula": "Cs2InF5", "space_group": "Pnma", "share_of_atoms": 0.444, "formation_energy_eV_per_atom": -2.984, "structure_is_by_analogy": true}, {"formula": "CsInF4", "space_group": "Pbcm", "share_of_atoms": 0.333, "formation_energy_eV_per_atom": -2.943, "structure_is_by_analogy": true}, {"formula": "CsF3", "space_group": "R-3m", "share_of_atoms": 0.222, "formation_energy_eV_per_atom": -1.58, "structure_is_from": "our own calculations"}], "energy_above_that_mixture_meV_per_atom": 93}, "structure": {"cell": {"a": 6.403, "c": 10.211}, "sites": [["Cs", "2a", 0, 0, 0], ["Cs", "2b", "1/3", "2/3", 0.2277], ["In", "2b", "1/3", "2/3", 0.8395], ["F", "6c", 0.1759, 0.8241, 0.7359], ["F", "6c", 0.4818, 0.5182, 0.9604]], "relaxed_in": "r²SCAN", "before_relaxation": {"source": "a calculated one from the Alexandria database", "space_group": "P6_3mc", "cell": {"a": 6.648, "c": 10.201}, "sites": [["Cs", "2a", 0, 0, 0], ["Cs", "2b", "1/3", "2/3", 0.2327], ["In", "2b", "1/3", "2/3", 0.8339], ["F", "6c", 0.1756, 0.8244, 0.7326], ["F", "6c", 0.4797, 0.5203, 0.9588]]}}, "notes_on_the_results": {"notes": ["The magnetic order is undecided, since the lowest states are too close to rank with confidence.", "The crystal's carriers and moments are those of holes in its anions' p bands. A functional without exact exchange spreads such holes too far, and so can a hybrid on the same symmetric structure. A real crystal would probably trap them, on single anions or in bonds between two, and not be a magnetic metal."]}, "run_times": {"relaxation_and_ground_state": ["The learned potential PET-MAD, first guess at the structure, which DFT may not use (18 atoms): 13 s on 4 vCPUs (AMD EPYC).", "r²SCAN single point, 3 runs (18 atoms): from 9 s (100 k-points, light settings) to 17 s (100 k-points, spin-polarised, light settings) on 4 vCPUs (AMD EPYC), summing to 38 s.", "r²SCAN single point, 15 runs (spin-polarised): from 9 s (18 atoms, 144 k-points, light settings) to 52 s (36 atoms, 192 k-points) on 16 vCPUs (AMD EPYC), summing to 4.6 min.", "r²SCAN relaxation (18 atoms, 144 k-points, spin-polarised, 6 steps): 15 s on 16 vCPUs (AMD EPYC).", "r²SCAN single point with band energies, 2 runs (18 atoms, 384 k-points, spin-polarised): 12 s (bands at 3 k-points) and 20 s (bands at 74 k-points) on 16 vCPUs (AMD EPYC).", "Together these used 90 vCPU-minutes."]}}